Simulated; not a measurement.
{"step": "Ru(EtCp)2* → Ru(EtCp)* + (EtCp)*", "covered_by": "(EtCp)*, 2 in the cell, or 1.3 a nm²", "abbreviations": {"EtCp": "ethylcyclopentadienyl, C7H9"}, "face": "Ru(0001)", "about": "Part of a network of reactions for the thermal atomic layer deposition of Ru on itself. The slab was cut from the crystal at rev-vdW-DF2's lattice (a = 2.711, c = 4.276 Å), and is 6.4 Å thick, with its lowest 50% of atoms held. In rev-vdW-DF2's tests of this slab with Cl, CO and an adatom, a finer k-mesh than the energies' moved an energy of adsorption by up to 0.01 eV (0.5%), a wider cell (where the site was the same) by 0.01 eV (0.6%), and more held layers by 0.07 eV (3.3%), where the percentages are of those energies' mean size.", "method": "Plane-wave PAW DFT in our DFT code. rev-vdW-DF2 made the structures and vibrations, from starts that learned potentials proposed, and r²SCAN+rVV10, optB88-vdW and RPBE are single points on those structures. optB88-vdW is close kin to rev-vdW-DF2, so their agreement shows little. RPBE has no dispersion, so it binds large fragments too weakly, to the slab and to each other. A star marks what is adsorbed. Energies are electronic, with no zero-point energy unless they say so. PET-MAD ran with D3 dispersion. The slab is Ru100, with its lowest 50 atoms held, in a cell of 1.59 nm² by 27.5 Å, with a dipole correction. Its k-mesh is 2×2 shifted for structures and 3×3 shifted for energies, which are extrapolated from a Gaussian smearing of 0.2 eV. Each energy had a search for lower electronic states. rev-vdW-DF2's also tested for a magnet, and the other methods have spin only where it found one. In a bond or a structure the slab's atoms are marked (s) and the layer's (l), and z is from the slab's highest atom under the layer alone. Atoms count as bonded within 1.22 times the sum of their covalent radii plus 0.1 Å, and hollows of different stacking aren't told apart. Wavenumbers are with the slab held still, so by the reduced mass the stretch of a bond to one of its atoms is too low, by up to about half where that atom is much the lighter. The layer is held still too, so the stretch of a heavy atom's bond to one of its light atoms can be several times too low. The layer's copies are spectators, and whatever the equation names is added to them. Every structure has that same count, which stay whole on the slab but are arranged anew, and its energy is taken against the layer alone, as its own search arranged it, which needn't be the lowest way. What is added can squeeze the spectators into the rest of a small cell, which can cost more than on a wide face at this coverage. Only a metal atom that is added, bare or in a complex, may bond to spectators, and not if one of its ligands is their like. Any other bond to one counts as another species, and so as another step. Whether such a layer would form, or last at a process's temperature, isn't tested here. Each reactant and product is at its lowest found, in a cell of its own with the whole layer. But Ru(EtCp)2* was sought by landing the free molecule, so a lower form may lie behind a barrier. A path may pass through such a form, and the values still count from the given one.", "the_layer_alone_in_rev-vdW-DF2": {"copies_by_their_bonds": {"C to 1 Ru (×5)": 2}}, "search": "The learned potential PET-MAD began 32 scans, tried tops in 96 further arrangements of the spectators, and refined the lowest. DFT tried 1 of its lowest paths, and a lower one may exist. Moves between sites, of the spectators too, are taken to be faster than the step.", "known_errors": ["Against 15 barriers of small molecules on Ru, Rh, Ir and NiAl, derived from measurements (three are those of functionals that match molecular beams, one of them RPBE), the mean absolute error was 0.41 eV (46% of the mean size) in rev-vdW-DF2, 0.50 (55%) in r²SCAN+rVV10, 0.35 (39%) in optB88-vdW and 0.16 (18%) in RPBE. On average rev-vdW-DF2 put the 7 from the gas 0.56 eV (77%) too low, the 5 splittings on the surface 0.29 eV (31%) too low and the 3 recombinations 0.28 eV (22%) too high. In rev-vdW-DF2, 29 differences between them of over 0.2 eV (0.87 on average) were 58% off, and 86% had the right sign. So rev-vdW-DF2 missed our pass mark (0.2 eV and 25%, with differences under 50% off and 85% right in sign). RPBE met it. Trends between faces are barely tested. No measured case had a halogen, a precursor or a large ligand, or was on Mo or a silicide.", "In all 26 whole reactions that were checked against tabulated enthalpies (of metal halides, carbonyls and RuO₄), all four methods put the way from the gaseous precursor to the film too far uphill, by a mean 1.6 to 1.9 eV a molecule (47% to 57% of the mean size). Their spread doesn't show this error, and how it's shared among the steps is unknown.", "That check is of clean faces. Among spectators only two values were checked, water's binding among O on Ru and CO's barrier to burning among O on Rh (with 0.44 of a layer, against the measured 0.5), and the mean absolute error was 0.18 eV (20% of the mean size) in rev-vdW-DF2, 0.33 (37%) in r²SCAN+rVV10, 0.18 (21%) in optB88-vdW and 0.27 (30%) in RPBE. These are too few for a pass.", "A lower arrangement may exist. A fragment that is no step's reactant has seldom had such a start.", "Of 161 random states and tops on covered faces, a search twice as long from another seed found one lower by over 0.1 eV for 29 (18%), by 1.12 eV at most, and only a higher one for 25. It found one for 1 of the 2 that had none.", "In 14 random cases with no spin in the narrower cells, VASP's r²SCAN+rVV10 gave the saddles' heights over their two ends within 0.008 eV of this program's on average (1.0% of their mean size), and 0.04 eV at worst."], "outcome": "The top is a saddle that was converged on DFT's forces, with a negative curvature along its mode. DFT relaxations from its two sides gave the structures before and after it. Those could stop at 0.05 eV/Å, so either may be a shelf and no true minimum. It's the highest point of a path of several stages, not all of which DFT followed. The reactants are still whole on both sides of this saddle, so it only changes how they're bound. ", "top_above_the_reactants_eV": {"covered": {"rev-vdW-DF2": 1.47, "r²SCAN+rVV10": 1.54, "optB88-vdW": 1.49, "RPBE": 1.54, "range": "0.07 eV, 5% of their mean size (0.07 eV without RPBE)"}, "clean": {"rev-vdW-DF2": 1.25, "r²SCAN+rVV10": 1.25, "optB88-vdW": 1.31, "RPBE": 1.61}}, "top_above_the_free_molecule_eV": {"covered": {"rev-vdW-DF2": 0.33, "r²SCAN+rVV10": 0.11, "optB88-vdW": 0.22, "RPBE": 2.64, "range": "2.53 eV, 307% of their mean size (0.22 eV without RPBE)", "signs": "agree"}, "clean": {"rev-vdW-DF2": -0.2, "r²SCAN+rVV10": -0.58, "optB88-vdW": -0.15, "RPBE": 2.18}}, "rise_of_the_top_from_the_clean_face_eV": {"rev-vdW-DF2": 0.53, "r²SCAN+rVV10": 0.69, "optB88-vdW": 0.37, "RPBE": 0.46, "range": "0.32 eV, 62% of their mean size (0.32 eV without RPBE)", "signs": "agree"}, "rates": {"about": "By transition-state theory, at kT/h over the highest in free energy of the top and the two sides, with no tunnelling, diffusion or count of equivalent paths. Where two fragments meet, a constant is per site, and is to be multiplied by both coverages. The adsorbate's atoms vibrate harmonically on a rigid slab, with imaginary modes and those under 50 cm⁻¹ raised to that, which understates the entropy of what is loosely bound. They leave out the layer's own vibrations and the entropy of its arrangements. The products apart have no energy here, so no rise to them is counted.", "°C": [200, 300, 400], "forward": {"rev-vdW-DF2_zero_point_change_to_the_top_eV": -0.11, "rev-vdW-DF2_prefactor_over_the_top_at_300_°C_per_s": "4.0e+12", "log10_rate_constant_per_s": {"rev-vdW-DF2": [-2.0, 0.6, 2.4], "r²SCAN+rVV10": [-2.8, 0.0, 1.9], "optB88-vdW": [-2.2, 0.4, 2.3], "RPBE": [-2.8, 0.0, 1.9], "range": [0.8, 0.6, 0.5], "range_without_RPBE": [0.8, 0.6, 0.5]}}, "from_the_gas": {"about": "Of an ideal gas that is trapped at every collision, and then either leaves or takes this step, on 15 sites a nm². It assumes a free way to where the path begins, which may be a ready hole in the layer, so the real chance may be orders of magnitude lower.", "collisions_per_site_and_s_at_10_Pa": [4800.0, 4300.0, 4000.0], "log10_chance_per_collision_if_the_way_in_is_free": {"rev-vdW-DF2": [-7.4, -6.9, -6.6], "r²SCAN+rVV10": [-5.1, -5.0, -4.9], "optB88-vdW": [-6.3, -6.0, -5.8], "RPBE": [-32.1, -27.3, -23.9], "range": [27.0, 22.3, 19.0], "range_without_RPBE": [2.3, 1.9, 1.7]}}}, "in_rev-vdW-DF2": {"apart": {"Ru(EtCp)2*": "C to 1 Ru (×2); C to 2 Ru; H to 1 Ru"}, "along_the_path": {"before": {"eV_against_the_top_on_the_structures_mesh": -1.37, "parting_Ru1–C30_Å": 2.26, "bonded": "C to 1 Ru (×3)"}, "top": {"eV_against_the_top_on_the_structures_mesh": 0.0, "parting_Ru1–C30_Å": 2.19, "bonded": "C to 1 Ru (×5)"}, "after": {"eV_against_the_top_on_the_structures_mesh": -0.63, "parting_Ru1–C30_Å": 2.3, "bonded": "Ru to 2 Ru; C to 1 Ru (×4); C to 3 Ru"}}, "at_the_top": {"bonds_to_the_slab_Å": {"C25–Ru(s)": [2.3], "C26–Ru(s)": [2.26], "C28–Ru(s)": [2.19], "C30–Ru(s)": [2.18], "C32–Ru(s)": [2.32]}, "own_bonds_Å": {"C2–C6": 1.53, "Ru1–C9": 2.15, "C6–C9": 1.5, "Ru1–C10": 2.14, "C9–C10": 1.45, "Ru1–C12": 2.12, "C10–C12": 1.43, "Ru1–C14": 2.12, "C12–C14": 1.45, "Ru1–C16": 2.19, "C9–C16": 1.44, "C14–C16": 1.43, "C18–C22": 1.52, "C22–C25": 1.51, "C25–C26": 1.44, "C26–C28": 1.48, "Ru1–C30": 2.19, "C28–C30": 1.47, "Ru1–H31": 2.0, "C30–H31": 1.15, "Ru1–C32": 2.21, "C25–C32": 1.49, "C30–C32": 1.49}, "bader_charge_e": -0.37, "bader_charges_e": {"Ru1": 0.53, "C2": 0.02, "C6": 0.07, "C9": -0.07, "C10": -0.1, "C12": -0.09, "C14": -0.09, "C16": -0.1, "C18": 0.02, "C22": 0.06, "C25": -0.08, "C26": -0.12, "C28": -0.12, "C30": -0.28, "C32": -0.3}, "work_function_eV": {"the_layer_alone": 4.08, "with_it": 3.5}, "wavenumbers_cm-1": "110i 32 44 53 59 62 82 93 96 104 144 156 165 223 230 257 268 303 330 362 394 417 419 426 447 488 541 560 569 599 618 619 647 731 738 769 777 782 795 798 817 823 850 860 879 884 948 960 963 1005 1011 1015 1030 1031 1043 1046 1054 1089 1175 1190 1214 1219 1224 1238 1247 1258 1298 1313 1342 1347 1349 1361 1364 1383 1404 1416 1420 1435 1436 1442 1453 2493 2759 2803 2825 2888 2894 2919 2950 2962 2985 3001 3001 3066 3079 3116 3124 3134 3139", "to_the_nearest_spectators_Å": ["H24–H(l) 2.19", "C2–H(l) 2.88"], "structure_Å": "Ru1 0.00 0.00 3.90; C2 -3.72 -0.44 4.07; H3 -3.19 -0.55 3.10; H4 -4.76 -0.14 3.84; H5 -3.76 -1.43 4.55; C6 -3.03 0.59 4.96; H7 -3.07 1.59 4.48; H8 -3.60 0.69 5.91; C9 -1.61 0.29 5.30; C10 -1.02 -1.03 5.49; H11 -1.54 -1.98 5.37; C12 0.36 -0.85 5.81; H13 1.08 -1.63 6.01; C14 0.63 0.58 5.84; H15 1.59 1.04 6.06; C16 -0.60 1.27 5.58; H17 -0.73 2.35 5.53; C18 3.85 -3.25 3.28; H19 3.90 -4.17 3.87; H20 4.46 -3.39 2.36; H21 4.32 -2.44 3.86; C22 2.40 -2.91 2.94; H23 1.81 -2.83 3.87; H24 1.94 -3.75 2.37; C25 2.18 -1.62 2.18; C26 3.10 -0.52 2.13; H27 4.10 -0.55 2.56; C28 2.36 0.76 2.04; H29 2.72 1.66 2.53; C30 0.93 0.42 1.96; H31 0.12 1.16 2.28; C32 0.81 -1.05 2.14; H33 -0.12 -1.66 2.00; Ru(s) 3.00 -1.39 0.05; Ru(s) 1.64 1.01 -0.01; Ru(s) 0.29 -1.38 -0.10; H(l) 1.63 -5.92 2.52; H(l) -5.24 -2.42 2.64"}}, "notes": ["On the clean face, the saddle's mode hardly changes the reacting Ru–C distance, so it's mainly another motion, such as a turn, a slide or an approach to the slab.", "In RPBE the reactant lies above the free molecule at this structure, so barriers and rates from that state mean little there."], "run_times": ["a search for a fragment's layers with the learned potential PET-MAD (244 atoms): 4,527 s on 16 vCPUs (AMD EPYC).", "anneals by molecular dynamics, and relaxations with a learned potential, and not DFT (132 atoms): 118 s on one shared H100.", "relaxations with a learned potential, and not DFT (132 atoms): 2 s on one shared H100.", "rev-vdW-DF2 relaxation of a slab in our DFT code, 4 runs (132 atoms): 571 to 856 s each on 16 vCPUs (AMD EPYC).", "rev-vdW-DF2 single point on a slab in our DFT code, with a search for lower electronic states, 2 runs (132 atoms): 63 to 783 s each on 16 vCPUs (AMD EPYC).", "a search for a fragment's poses with the learned potential PET-MAD (133 atoms): 593 s on 16 vCPUs (AMD EPYC).", "a search for a step's saddles with the learned potential PET-MAD, 2 runs (133 to 165 atoms): 5,500 to 6,129 s each on 16 vCPUs (AMD EPYC).", "a search for a fragment's poses among spectators with the learned potential PET-MAD (165 atoms): 684 s on 16 vCPUs (AMD EPYC).", "rev-vdW-DF2 search for a saddle and its ends in our DFT code, with the learned potential PET-MAD choosing the steps (165 atoms): 10,897 s on 16 vCPUs (AMD EPYC).", "r²SCAN+rVV10 single point on a slab in our DFT code, with a search for lower electronic states, 2 runs (132 to 165 atoms): 527 to 620 s each on 16 vCPUs (AMD EPYC).", "optB88-vdW single point on a slab in our DFT code, with a search for lower electronic states, 2 runs (132 to 165 atoms): 120 to 148 s each on 16 vCPUs (AMD EPYC).", "RPBE single point on a slab in our DFT code, with a search for lower electronic states, 2 runs (132 to 165 atoms): 112 to 157 s each on 16 vCPUs (AMD EPYC).", "a run of our DFT code that needed more memory (165 atoms): 446 s on 16 vCPUs (AMD EPYC).", "rev-vdW-DF2 single point on a slab in our DFT code, with a search for lower electronic states (165 atoms): 894 s on 32 vCPUs (Intel Xeon).", "rev-vdW-DF2 force constants of an adsorbate by finite differences in our DFT code, 6 runs (165 atoms): 1,211 to 2,684 s each on 16 vCPUs (AMD EPYC, Intel Xeon)."]}